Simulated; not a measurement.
{"formula": "C16H24N6O22", "space_group": "P-1", "property": "orbital make-up of the electronic states", "method": {"name": "r²SCAN+rVV10, with Löwdin's projections of the states", "program": "our DFT code", "known_error": "In our tests on 61 crystals, our DFT code and VASP agreed within 0.05 eV on a centre and 1 point on a share nine times in ten, but another choice of orbitals often changes a share by 10 to 60% of itself, and typically moves a centre by 0.1 eV, or by 0.3 for an early metal's d and 0.7 for a metal's p."}, "notes": ["Our DFT code projects the states on free atoms' orbitals, made orthogonal by Löwdin's method, and our own script averages over energy, so counts and shares are approximate.", "A shell's centre is the mean energy of the middle 80% of its filled states, over all its element's atoms, and its marks are the means around their 10% and 90% points. Its count includes its share of the bonds, so a formally empty shell has one too.", "What a shell has below the lowest energy that is counted, as in the 2s bands of N, O and F, is left out, so its count can be short.", "Energies are from the valence-band top, and states are counted down to −12 eV. A shell may have gaps between its marks, so its centre is a mean and needn't be a level. Weight in a distant band can pull a mark far out, and the centre too.", "The shares of the highest filled and the lowest empty state are means over any states that are degenerate with them. Those within 0.3 eV can differ, since a flatter band nearby can outweigh that state.", "The rest of the states lies in shells that aren't named, such as most elements' outer s, or in no orbital, as between the atoms.", "The remaining notes are on the crystal's structure and ground state.", "In a crystal of molecules, the gap in r²SCAN+rVV10 was typically 35 to 45% narrower than by G₀W₀ in our tests."], "values": {"filled_shells": {"C 2p": {"electrons_per_atom": 2.0, "centre_eV": -5.6, "lower_mark_eV": -9.5, "upper_mark_eV": -1.2}, "H 1s": {"electrons_per_atom": 0.4, "centre_eV": -7.29, "lower_mark_eV": -9.7, "upper_mark_eV": -4.1}, "O 2p": {"electrons_per_atom": 4.7, "centre_eV": -3.5, "lower_mark_eV": -7.6, "upper_mark_eV": -0.8}, "N 2p": {"electrons_per_atom": 3.5, "centre_eV": -5.35, "lower_mark_eV": -9.4, "upper_mark_eV": -1.4}}, "shares_within_0.3_eV_of_the_valence_band_top_percent": {"O 2p": 54, "N 2p": 20, "C 2p": 17, "H 1s": 1, "the rest": 7}, "shares_within_0.3_eV_of_the_conduction_band_bottom_percent": {"C 2p": 47, "N 2p": 33, "O 2p": 16, "the rest": 3}, "shares_of_the_highest_filled_state_percent": {"O 2p": 54, "N 2p": 20, "C 2p": 18, "H 1s": 1, "the rest": 7}, "shares_of_the_lowest_empty_state_percent": {"C 2p": 47, "N 2p": 34, "O 2p": 15, "the rest": 4}}, "structure": {"cell": {"a": 7.136, "b": 9.175, "c": 9.391, "alpha": 83.03, "beta": 85.15, "gamma": 73.17}, "sites": [["C", "2i", 0.1119, 0.2597, 0.3313], ["C", "2i", 0.1417, 0.9714, 0.1947], ["C", "2i", 0.1656, 0.2405, 0.175], ["C", "2i", 0.1868, 0.1075, 0.11], ["C", "2i", 0.2603, 0.3558, 0.9633], ["C", "2i", 0.2813, 0.2228, 0.8971], ["C", "2i", 0.3222, 0.4896, 0.8881], ["C", "2i", 0.3396, 0.2084, 0.7397], ["H", "2i", 0.0158, 0.6224, 0.3064], ["H", "2i", 0.1765, 0.7548, 0.1888], ["H", "2i", 0.1791, 0.5287, 0.2015], ["H", "2i", 0.1924, 0.887, 0.536], ["H", "2i", 0.2368, 0.2354, 0.5103], ["H", "2i", 0.3244, 0.9189, 0.8804], ["H", "2i", 0.3011, 0.7069, 0.8945], ["H", "2i", 0.3256, 0.4812, 0.5783], ["H", "2i", 0.3389, 0.5451, 0.4016], ["H", "2i", 0.3711, 0.6528, 0.5279], ["H", "2i", 0.3741, 0.8454, 0.7315], ["H", "2i", 0.3987, 0.8805, 0.4641], ["O", "2i", 0.0475, 0.661, 0.6288], ["O", "2i", 0.0573, 0.9819, 0.3135], ["O", "2i", 0.1547, 0.6039, 0.2727], ["O", "2i", 0.1986, 0.8488, 0.127], ["O", "2i", 0.2285, 0.3056, 0.6508], ["O", "2i", 0.2457, 0.6155, 0.947], ["O", "2i", 0.2618, 0.1967, 0.4106], ["O", "2i", 0.3306, 0.8374, 0.5471], ["O", "2i", 0.3785, 0.8229, 0.8361], ["O", "2i", 0.4408, 0.4719, 0.7851], ["O", "2i", 0.4821, 0.1021, 0.7077], ["N", "2i", 0.201, 0.3633, 0.1009], ["N", "2i", 0.2453, 0.1, 0.9718], ["N", "2i", 0.3972, 0.5389, 0.5014]], "relaxed_in": "r²SCAN+rVV10", "starting_structure": "a measured one from the Crystallography Open Database"}, "ground_state": {"method": "r²SCAN+rVV10", "program": "our DFT code", "energy_above_hull_meV_per_atom": 148, "magnetic_order": "none"}, "notes_on_the_results": {"notes": ["The remaining notes are on the crystal's structure and ground state.", "Its volume ends 6% smaller than in the measured structure from which it began. The calculation leaves out thermal and zero-point expansion."]}, "run_times": {"this_property": ["Our DFT code, r²SCAN+rVV10 single point with density of states (68 atoms, 36 k-points, 336-point k-mesh for the density of states): 4.8 min on 16 vCPUs (Intel Xeon)."]}}